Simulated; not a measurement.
{"fragment": "AlF2I", "formula": "AlF2I", "face": "NiAl(110)", "about": "Part of a network of reactions for the thermal atomic layer deposition of NiAl on itself. The slab was cut from the crystal at rev-vdW-DF2's lattice (a = 2.881 Å), and is 6.2 Å thick, with its lowest 50% of atoms held and Al and Ni outermost. In rev-vdW-DF2 it had the lowest surface energy of 8 endings of 5 low-index faces that aren't polar, each in its smallest cell, at chemical potentials midway between those of the film's equilibria with its two neighbouring solids. In rev-vdW-DF2's tests of this slab with Cl, CO and an adatom, a finer k-mesh than the energies' moved an energy of adsorption by up to 0.02 eV (1.2%), a wider cell (where the site was the same) by 0.01 eV (1.1%), and more held layers by 0.04 eV (2.9%), where the percentages are of those energies' mean size.", "method": "Plane-wave PAW DFT. rev-vdW-DF2 made the structures and vibrations, from starts that learned potentials proposed, and r²SCAN+rVV10, optB88-vdW and RPBE are single points on those structures. optB88-vdW is close kin to rev-vdW-DF2, so their agreement shows little, and RPBE has no dispersion, so it binds large fragments too weakly. A star marks what is adsorbed. Each fragment is alone in its cell on a clean face, where a film that grows is crowded and rough. Energies are electronic, with no zero-point energy unless they say so. The slab is Al32Ni32, with its lowest 32 atoms held, in a cell of 0.94 nm² by 22.5 Å, with a dipole correction. Its k-mesh is 2×2 shifted for structures and 3×3 for energies, which are extrapolated from a Gaussian smearing of 0.2 eV. Each energy had a search for lower electronic states. rev-vdW-DF2's also tested for a magnet, and the other methods have spin only where it found one. Free molecules and solids were relaxed in rev-vdW-DF2 too, in cells and meshes of their own, and each method has one cutoff for them and the slab. Atoms count as bonded within 1.22 times the sum of their covalent radii plus 0.1 Å, and hollows of different stacking aren't told apart. Wavenumbers are with the slab held still, so by the reduced mass the stretch of a bond to one of its atoms is too low, by up to about half where that atom is much the lighter.", "search": "The learned potential PET-MAD relaxed 112 starts, which were made by docking it at random sites. It then tried 64 changes to the lowest. Another learned potential relaxed 144 more starts. DFT relaxed 8 of the proposed structures.", "known_errors": ["Against 9 binding energies of H, O and small molecules on Ru, Rh and Ir, derived from measurements, the mean absolute error was 0.33 eV (29% of the mean size) in rev-vdW-DF2, 0.49 (43%) in r²SCAN+rVV10, 0.33 (29%) in optB88-vdW and 0.29 (25%) in RPBE. In rev-vdW-DF2, all of them were too strong. RPBE's error is mostly that of NH₃ and two alkanes, which it binds too weakly or not at all. In rev-vdW-DF2, 7 differences between them of over 0.2 eV (0.61 on average) were 25% off, and 100% had the right sign. So rev-vdW-DF2 missed our pass mark (0.2 eV and 25%, with differences under 50% off and 85% right in sign). Trends between faces are barely tested. No measured case had a halogen, a precursor or a large ligand, or was on Mo or a compound.", "In all 26 whole reactions that were checked against tabulated enthalpies (of metal halides, carbonyls and RuO₄), all four methods put the way from the gaseous precursor to the film too far uphill, by a mean 1.6 to 1.9 eV a molecule (47% to 57% of the mean size). Their spread doesn't show this error, and how it's shared among the steps is unknown.", "A random 75 early fragments were searched again, about three times as hard and from another seed. In rev-vdW-DF2 that found a state over 0.1 eV lower (3% of a mean formation energy) in 6 of them, by at most 0.8 eV. The larger ones among them had had about 50 to 65 starts on PET-MAD, where later ones have 112."], "first_starts_that_became_something_else_on_PET-MAD": {"AlF2* + I*": 68}, "adsorption_energy_eV": {"reaction": "AlF2I(g) → AlF2I*", "rev-vdW-DF2": -2.08, "r²SCAN+rVV10": -2.46, "optB88-vdW": -2.03, "RPBE": -1.09, "range": "1.37 eV, 72% of their mean size (0.43 eV without RPBE)", "signs": "agree"}, "formation_energy_eV": {"reaction": "Al(solid) + 2 HF(g) + HI(g) → AlF2I* + 1.5 H2(g)", "rev-vdW-DF2": -5.46, "r²SCAN+rVV10": -5.93, "optB88-vdW": -5.71, "RPBE": -4.33, "range": "1.60 eV, 30% of their mean size (0.47 eV without RPBE)", "signs": "agree"}, "desorption": {"about": "Whole, by detailed balance with an ideal gas, assuming that every collision sticks with no barrier, on 15 sites a nm². It may react sooner. The adsorbate's atoms vibrate harmonically on a rigid slab, with imaginary modes and those under 50 cm⁻¹ raised to that, which understates the entropy of what is loosely bound.", "°C": [200, 300, 400], "rev-vdW-DF2_zero_point_change_on_adsorbing_eV": 0.01, "free_energy_of_adsorption_at_10_Pa_eV": {"rev-vdW-DF2": [-0.77, -0.51, -0.25], "r²SCAN+rVV10": [-1.14, -0.88, -0.62], "optB88-vdW": [-0.71, -0.45, -0.19], "RPBE": [0.22, 0.48, 0.74]}, "log10_rate_constant_per_s": {"rev-vdW-DF2": [-4.4, -0.8, 1.8], "r²SCAN+rVV10": [-8.4, -4.0, -1.0], "optB88-vdW": [-3.8, -0.2, 2.3], "RPBE": [6.1, 8.0, 9.2], "range": [14.5, 12.0, 10.2], "range_without_RPBE": [4.6, 3.8, 3.3]}}, "in_rev-vdW-DF2": {"bonded": "Al to 2 Al and 2 Ni; F to 1 Al; I to 2 Al and 2 Ni", "bonds_to_the_slab_Å": {"Al1–Ni(s)": [2.31, 2.59], "Al1–Al(s)": [2.75, 2.95], "F2–Al(s)": [1.96], "I4–Ni(s)": [2.67, 2.74], "I4–Al(s)": [2.98, 3.07]}, "own_bonds_Å": {"Al1–F2": 1.79, "Al1–F3": 1.66}, "bader_charge_e": -0.18, "bader_charges_e": {"Al1": 2.03, "F2": -0.95, "F3": -0.88, "I4": -0.38}, "work_function_eV": {"clean": 4.89, "with_it": 5.14}, "d_band_centre_of_the_bonded_atoms_when_clean_eV": -1.53, "largest_move_of_a_slab_atom_Å": 0.18, "wavenumbers_cm-1": "24 61 78 92 94 134 165 170 223 311 535 819", "poses_and_their_eV_above_it_on_the_structures_mesh": [["Al to 2 Al and 2 Ni; F to 1 Al; I to 2 Al and 2 Ni", 0.0], ["Al to 2 Al and 1 Ni; F to 1 Al (×2)", 0.14], ["Al to 1 Al and 1 Ni; F to 1 Al; I to 1 Al", 0.2], ["Al to 2 Al and 1 Ni; F to 1 Al (×2)", 0.23]], "structure_Å": "Al1 0.00 0.00 1.87; F2 1.28 -1.25 2.05; F3 -0.55 0.45 3.38; I4 -1.94 -2.71 2.12; Al(s) -2.02 0.98 -0.04; Al(s) 1.49 -1.51 0.12; Ni(s) 0.51 0.94 -0.17; Ni(s) -1.08 -1.32 -0.08; Al(s) -3.67 -1.40 -0.06; Al(s) -0.24 -3.83 -0.05; Ni(s) -2.83 -3.83 -0.15"}, "notes_on_the_results": {"doubts": ["It is 0.14 eV higher in rev-vdW-DF2 in the lowest pose found with no bond past the usual limit."]}, "run_times": ["a search for a fragment's poses with the learned potential PET-MAD (68 atoms): 547 s on 16 vCPUs (AMD EPYC).", "relaxations with a learned potential, and not DFT (68 atoms): 14 s on one shared H100.", "rev-vdW-DF2 relaxation of a slab, 9 runs (64 to 68 atoms): 23 to 107 s each on 16 vCPUs (AMD EPYC, Intel Xeon).", "rev-vdW-DF2 single point on a slab, with a search for lower electronic states, 3 runs (64 to 68 atoms): 11 to 227 s each on 16 vCPUs (AMD EPYC, Intel Xeon).", "r²SCAN+rVV10 single point on a slab, with a search for lower electronic states, 2 runs (64 to 68 atoms): 71 to 203 s each on 16 vCPUs (AMD EPYC, Intel Xeon).", "optB88-vdW single point on a slab, with a search for lower electronic states, 2 runs (64 to 68 atoms): 18 to 30 s each on 16 vCPUs (AMD EPYC).", "RPBE single point on a slab, with a search for lower electronic states, 2 runs (64 to 68 atoms): 17 to 22 s each on 16 vCPUs (AMD EPYC).", "rev-vdW-DF2 force constants of an adsorbate by finite differences in the DFT code (68 atoms): 346 s on 16 vCPUs (Intel Xeon)."]}